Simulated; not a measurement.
{"film": "amorphous Ga–Zn oxide (Ga:Zn = 1:1)", "defect": "an oxygen vacancy", "method": "Plane-wave PAW DFT in VASP 6.6.1, with the potentials In_d, Ga_d_GW, Zn, O and H, at 450 eV, in a periodic amorphous cell of about 72 metal atoms, made self-consistent at the one k-point (¼, ¼, ¼). Each run begins with a rough one in PBEsol, which in a charged cell gives a BRMIX warning, as it starts from neutral atoms. Every run is a single point at a structure that r²SCAN relaxed in our DFT code, in a cell that a learned potential had quenched. A defect's structure is a minimum from a search about one site. It needn't be the lowest there, nor its charge the stable one. The cell has one defect for about 100 O, and a uniform background cancels any charge. Its O are matched to the perfect film's by the least movement, which also names any vacant site, and a distance from the defect is from the nearest of that site and its H. The O K edge is the absorption of X-rays by one O's 1s electron, in the dipole approximation, as the mean of three polarisations. The cell is made self-consistent, without spin, with a whole 1s electron or half of one taken from that O and from the cell, in the meta-GGA r²SCAN or LAK. With that density held, the empty levels are found at four special k-points. A line's energy is its level, plus the cost in total energy of the whole hole in the same functional, plus one constant for each method, which puts crystalline ZnO's highest peak at 537.6 eV, the median of seven published spectra, which span 1.1 eV. Lines are Gaussians, 1 eV wide at half height, and there are no vibrations or excitations of a second electron. Everything is for 528 to 548 eV. The edge is where the cross-section first reaches 0.25 Mb, the mean energy is weighted by it, and a peak is a maximum that stands out by 3% of the highest. An initial-state shift is the depth of r²SCAN's 1s level with no hole, less the mean in the perfect cell. For that, the levels of the half of the atoms that lie furthest from the defect are aligned with the perfect cell's. The O is the hydroxyl's, or at a vacancy the one within 4 Å whose level the vacancy changes most, up or down. It's compared with the O at the same site of the perfect film. A film's spectrum would be the mean over all its O. The initial-state shifts aren't corrected for the charged defect's periodic images or background. In, Ga and Zn count as bonded to O within 2.65, 2.35 and 2.5 Å, and to H within 2.45, 2.2 and 2.25, and H to O within 1.3.", "film's_making": "The film is modelled by 8 cubic, periodic and stoichiometric cells of 162 atoms, with no surface and no hydrogen of their own. A learned potential cooled each from a melt, at 10 K/ps from 1,900 to 700 K, at no pressure. r²SCAN relaxed the cells to zero pressure, though a cube keeps a shear stress of about 1 GPa, and aged them: it put a vacancy (neutral, and +2) or a proton at each O, or a hydride beside each metal atom, relaxed, undid that and relaxed again, and kept any form that was over 0.04 eV lower with no O–O or metal–metal bond. A wider search can still find lower ones. A sputtered or ALD film isn't made so, and its structure may differ.", "known_errors": "At three sites in r²SCAN with a whole hole, a 3×3×3 mesh in place of the four k-points changed the cross-section by 1% on average, and moved the edge and peaks by at most 0.1 eV, though a faint peak can come or go. No larger cell was tried, and no second code has repeated a spectrum.", "lab_check": "Six measured peaks of crystalline β-Ga₂O₃, In₂O₃ and Mg(OH)₂ were compared with our nearest ones. On the scale that we had fixed beforehand, from the highest peaks of ZnO and MgO, r²SCAN's with a whole hole were 1.0 eV off on average, or 30% of the peaks' spacing, which misses our bar of 15%. That matched different peaks of MgO, so after seeing the spectra we set the scale here on ZnO alone. On it the miss is 0.5 eV (15%) with a whole hole in either functional, which is no fresh test. Half a hole does as well on the oxides, but gives no separate first peak in the hydroxide. The heights weren't checked, and we found no measured spectrum of a film like these or of a defect.", "series": "O K edges: oxygen vacancies in amorphous Ga–Zn oxide (Ga:Zn = 1:1)", "cell": {"name": "cell 7, site 82", "atoms_with_no_defect": "Ga36 Zn36 O90", "side_Å": 12.69, "film's_density_g/cm³": 5.17}, "charge": "+2", "metals_about_the_vacant_site_in_the_perfect_film": "Ga2Zn2", "atoms_within_4_Å_of_the_defect_or_described_below,_by_their_numbers_in_this_cell,_xyz_in_Å": "the vacant site: 0.00 0.00 0.00; O 150: -1.52 0.23 -0.13; Ga 2: -0.87 -1.54 -0.45; Ga 31: -0.67 1.52 -1.15; Zn 42: -0.03 -0.29 2.13; O 118: 0.11 -1.96 1.04; O 82: 0.04 -1.26 -2.00; Zn 52: 1.78 -0.32 -1.89; O 147: 0.92 1.49 -2.09; O 108: 0.87 1.57 2.06; O 146: 2.90 0.61 -0.54; O 107: -0.60 3.04 -0.11; O 77: -1.96 -0.12 2.61; Zn 49: 2.73 1.48 1.32; Zn 71: -3.04 0.77 1.24; Ga 20: -0.24 3.00 1.71; O 132: -2.15 -2.81 -0.76; Zn 55: 2.34 2.54 -1.20; O 95: 1.56 -0.77 3.24; O 144: -1.71 2.19 -2.50; Ga 29: 1.45 -3.15 1.47; Zn 47: -1.14 -1.00 -3.53; O 89: 3.05 -2.28 1.19", "about_this_form": ["A wider search in r²SCAN has since found a lower form at this site and charge."], "O": "atom 150", "is": "the most changed O within 4 Å", "neighbours_(and_how_many_O_each_metal_has)": "Ga at 1.85 Å (4 O), Ga at 1.91 Å (4 O), Zn at 2.11 Å (4 O)", "from_the_defect_Å": 1.55, "in_the_perfect_film": "Ga at 1.83 Å (4 O), Zn at 1.93 Å (4 O), Ga at 2.04 Å (5 O)", "moved_from_there_Å": 1.14, "initial-state_shift_in_r²SCAN_eV": 0.63, "of_which_the_change_from_the_perfect_film_eV": 0.92, "absorption_in_the_perfect_film": {"cross-section_in_Mb_at_every_0.5_eV_from_528_eV": {"r²SCAN, whole hole": "0.00 0.00 0.00 0.00 0.00 0.00 0.01 0.05 0.16 0.39 0.71 0.99 1.14 1.07 0.91 0.87 0.89 0.81 0.69 0.61 0.56 0.55 0.53 0.49 0.52 0.59 0.63 0.61 0.57 0.51 0.45 0.39 0.36 0.33 0.33 0.33 0.36 0.40 0.42 0.41 0.41", "r²SCAN, half a hole": "0.00 0.00 0.00 0.00 0.00 0.01 0.03 0.09 0.19 0.35 0.53 0.75 0.98 1.06 1.02 1.07 1.09 0.98 0.86 0.75 0.74 0.70 0.61 0.59 0.66 0.75 0.79 0.77 0.73 0.66 0.57 0.50 0.43 0.39 0.38 0.39 0.42 0.46 0.47 0.47 0.49", "LAK, whole hole": "0.00 0.00 0.00 0.00 0.00 0.00 0.02 0.07 0.20 0.43 0.75 1.01 1.13 1.02 0.87 0.85 0.86 0.76 0.64 0.58 0.53 0.52 0.50 0.45 0.48 0.55 0.60 0.60 0.57 0.52 0.44 0.38 0.35 0.33 0.32 0.32 0.35 0.40 0.41 0.40 0.40"}, "peaks_in_eV_(and_Mb)": {"r²SCAN, whole hole": "534.1 (1.14), 541.1 (0.63)", "r²SCAN, half a hole": "534.4 (1.06), 535.8 (1.11), 541.0 (0.79)", "LAK, whole hole": "534.0 (1.13), 541.3 (0.61)"}, "edge_eV": {"r²SCAN, whole hole": 532.22, "r²SCAN, half a hole": 532.21, "LAK, whole hole": 532.14}, "mean_energy_eV": {"r²SCAN, whole hole": 538.71, "r²SCAN, half a hole": 539.05, "LAK, whole hole": 538.66}}, "absorption_with_the_defect": {"cross-section_in_Mb_at_every_0.5_eV_from_528_eV": {"r²SCAN, whole hole": "0.00 0.00 0.00 0.00 0.00 0.00 0.01 0.04 0.10 0.27 0.69 1.14 1.35 1.29 1.07 0.94 0.89 0.85 0.72 0.59 0.57 0.60 0.58 0.51 0.44 0.40 0.44 0.50 0.53 0.50 0.44 0.38 0.34 0.32 0.30 0.31 0.35 0.36 0.33 0.31 0.31", "r²SCAN, half a hole": "0.00 0.00 0.00 0.00 0.00 0.00 0.01 0.04 0.12 0.28 0.51 0.83 1.16 1.27 1.20 1.15 1.14 1.04 0.91 0.81 0.78 0.81 0.79 0.67 0.58 0.56 0.59 0.64 0.64 0.60 0.53 0.47 0.42 0.37 0.37 0.41 0.43 0.39 0.36 0.34 0.35", "LAK, whole hole": "0.00 0.00 0.00 0.00 0.00 0.00 0.01 0.04 0.10 0.36 0.84 1.19 1.28 1.20 1.01 0.90 0.86 0.81 0.66 0.55 0.54 0.56 0.54 0.50 0.43 0.40 0.42 0.48 0.51 0.49 0.44 0.37 0.34 0.32 0.30 0.31 0.34 0.33 0.31 0.30 0.31"}, "peaks_in_eV_(and_Mb)": {"r²SCAN, whole hole": "534.1 (1.36), 542.0 (0.53), 546.3 (0.36)", "r²SCAN, half a hole": "534.4 (1.27), 541.7 (0.65), 545.8 (0.43)", "LAK, whole hole": "534.0 (1.28), 542.0 (0.52)"}, "edge_eV": {"r²SCAN, whole hole": 532.47, "r²SCAN, half a hole": 532.43, "LAK, whole hole": 532.35}, "mean_energy_eV": {"r²SCAN, whole hole": 538.37, "r²SCAN, half a hole": 538.72, "LAK, whole hole": 538.29}}, "change_from_the_perfect_film_eV": {"edge": {"r²SCAN, whole hole": 0.25, "r²SCAN, half a hole": 0.23, "LAK, whole hole": 0.22}, "mean energy": {"r²SCAN, whole hole": -0.34, "r²SCAN, half a hole": -0.33, "LAK, whole hole": -0.37}}, "run_times": ["r²SCAN ground state, with core levels and field gradients, in VASP, 2 runs (161 to 162 atoms): 487 to 645 s each on 16 vCPUs (AMD EPYC).", "r²SCAN single point with a core hole, and its absorption at that density, in VASP, 2 runs (161 to 162 atoms): 1,762 to 1,951 s each on 16 vCPUs (AMD EPYC).", "r²SCAN single point with half a core hole, and its absorption at that density, in VASP, 2 runs (161 to 162 atoms): 1,770 to 1,951 s each on 16 vCPUs (AMD EPYC).", "LAK single point with a core hole, and its absorption at that density, in VASP, 2 runs (161 to 162 atoms): 2,098 to 2,523 s each on 16 vCPUs (AMD EPYC).", "LAK ground state, with core levels and field gradients, in VASP, 2 runs (161 to 162 atoms): 380 to 417 s each on 16 vCPUs (AMD EPYC)."]}